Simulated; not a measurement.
{"formula": "Na2CrO4·4H2O", "space_group": "P2_1/c", "property": "surface energy and band edges", "of": {"face": "(0 0 1)", "termination": "H, with half a plane of Na at 0.16 Å and O at 0.92 Å beneath it as cut"}, "method": {"name": "r²SCAN on a slab, with HSE06 for the band edges that are marked so", "program": "dft", "known_error": "In our tests on ten faces, ionisation energies were on average 0.4 eV off in HSE06 and 0.8 in r²SCAN, and up to 1.1 and 1.7 too low (MgO), and seven faces' affinities 0.3 and 0.4 eV off on average, and up to 0.9 and 1.2; the surface energy is untested."}, "notes": ["The cut isn't flat, but goes round some atoms.", "The cut breaks 11.8 Na–O (2.36 to 2.43 Å) bonds per nm², besides 2.9 H···O (1.79 Å) hydrogen bonds, for the two new faces together.", "The slab is bare and stoichiometric. A learned potential (PET-OMat) chose its cut and starting positions, from which r²SCAN relaxed it, with its middle held. A reconstruction may have been missed.", "The remaining notes are on the crystal's structure and ground state.", "In a chromate or an alkali metal's vanadate, the gap in r²SCAN can be too wide, as four were by 15 to 23% in our tests."], "caution": "Some of these results are doubtful; see the notes after them.", "structure": {"cell": {"a": 6.145, "b": 11.049, "c": 12.09, "beta": 104.83}, "sites": [["Na", "4e", 0.0218, 0.1777, 0.389], ["Na", "4e", 0.2509, 0.0731, 0.0028], ["Cr", "4e", 0.2367, 0.6017, 0.761], ["O", "4e", 0.1236, 0.5704, 0.6272], ["O", "4e", 0.1461, 0.2435, 0.5806], ["O", "4e", 0.1541, 0.5076, 0.8455], ["O", "4e", 0.1622, 0.7396, 0.7878], ["O", "4e", 0.3001, 0.5939, 0.0671], ["O", "4e", 0.3653, 0.2293, 0.888], ["O", "4e", 0.3839, 0.5558, 0.3781], ["O", "4e", 0.4829, 0.0946, 0.7129], ["H", "4e", 0.0369, 0.2443, 0.6269], ["H", "4e", 0.2511, 0.5628, 0.9888], ["H", "4e", 0.2716, 0.1956, 0.6252], ["H", "4e", 0.3064, 0.6306, 0.3473], ["H", "4e", 0.3673, 0.5247, 0.1143], ["H", "4e", 0.4006, 0.188, 0.8236], ["H", "4e", 0.4005, 0.5098, 0.312], ["H", "4e", 0.484, 0.2096, 0.4106]], "relaxed_in": "r²SCAN", "starting_structure": "a calculated one from the Materials Project", "slab": {"atoms": 152, "thickness_A": 23.4, "surface_cell": {"a": 6.14, "b": 11.05, "gamma": 90.0}}}, "values": {"surface_energy_J_per_m2": 0.29, "ionisation_energy_eV": 7.09, "electron_affinity_eV": 3.56, "ionisation_energy_hse06_eV": 7.86, "electron_affinity_hse06_eV": 3.13, "gap_at_face_eV": 3.53, "tensile_surface_stress_averaged_over_directions_N_per_m": 0.2, "outer_atoms_move_out_from_slab_middle_A": {"H": -0.06}}, "ground_state": {"method": "r²SCAN", "program": "dft", "energy_above_hull_meV_per_atom": 0, "magnetic_order": "none"}, "notes_on_the_results": {"notes": ["Relaxing moves Na atoms by up to 2.1 Å, so the values are of a face that has rearranged, and may no longer end as it was cut.", "Another cut of this face gives 0.29 J/m²."]}, "run_times": {"this_property": ["The learned potential PET-OMat, first guess at the structure, which DFT may not use (76 atoms): 12 s on 4 vCPUs (Intel Xeon).", "The learned potential PET-OMat, screening and relaxations of candidate slabs, 5 runs: from 7 s (at most 128 atoms) to 13 min (at most 200 atoms, 6 faces) on 16 vCPUs (Intel Xeon), summing to 26 min.", "r²SCAN relaxation in a fixed cell, 10 runs (cell with vacuum): from 20 s (76 atoms, 6 k-points, 7 steps) to 2.0 min (228 atoms, 3 k-points, 6 steps) on 16 vCPUs, summing to 13 min.", "r²SCAN single point, 18 runs: from 10 s (76 atoms, 2 k-points, cell with vacuum) to 2.8 min (152 atoms, 8 k-points, cell with vacuum) on 16 vCPUs, summing to 14 min.", "r²SCAN single point with band energies, 7 runs: from 10 s (76 atoms, 6 k-points, bands at 1 k-point) to 5.3 min (228 atoms, 8 k-points, bands at 17 k-points, cell with vacuum) on 16 vCPUs (Intel Xeon), summing to 17 min.", "HSE06 single point with band energies (76 atoms, 6 k-points, bands at 2 k-points): 26 s on 32 vCPUs (Intel Xeon).", "HSE06 single point, 5 runs (cell with vacuum): from 36 s (76 atoms, 2 k-points) to 2.2 min (152 atoms, 2 k-points) on 16 vCPUs (Intel Xeon), summing to 6.8 min.", "Together these used 21 vCPU-hours.", "These runs were for 5 cuts of its faces together."]}}